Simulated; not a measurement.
{"formula": "Ta5WMn4", "space_group": "P4/mmm", "property": "electric field gradients and quadrupole couplings", "method": {"name": "r²SCAN", "program": "dft", "known_error": "In our tests on 74 crystals, 83 quadrupole couplings of various elements lay typically 10% from the measured ones, and within 25% four times in five, though small ones can be far off."}, "notes": ["The gradients are for atoms at rest. Vzz is the tensor's principal value of largest size. A coupling is the size of eQVzz/h, for the isotope's tabulated quadrupole moment Q (Stone, IAEA, INDC(NDS)-0833, 2021). A site's number counts its element's sites in the structure's order.", "Spin–orbit coupling is left out, which can move the gradients at and beside Ta and W. In our tests it moved some heavy elements' by next to nothing, and Bi's in Bi₂Se₃ by over half.", "We haven't compared a gradient at W with measurement, so the known error doesn't cover it."], "caution": "Some of these results are doubtful; see the notes after them.", "values": {"sites": {"Ta1": {"Vzz_1e21_V_per_m2": null}, "Ta2": {"Vzz_1e21_V_per_m2": -0.43, "asymmetry": 0.0, "isotope": "181Ta", "quadrupole_coupling_size_MHz": 32.6, "highest_NQR_line_MHz": 6.99}, "Ta3": {"Vzz_1e21_V_per_m2": 2.87, "asymmetry": 0.0, "isotope": "181Ta", "quadrupole_coupling_size_MHz": 220, "highest_NQR_line_MHz": 47.2}, "W": {"Vzz_1e21_V_per_m2": 13.5, "asymmetry": 0.0}, "Mn1": {"Vzz_1e21_V_per_m2": -0.94, "asymmetry": 0.0, "Vzz_axis": "along c", "isotope": "55Mn", "quadrupole_coupling_size_MHz": 7.51, "highest_NQR_line_MHz": 2.25}, "Mn2": {"Vzz_1e21_V_per_m2": -0.98, "asymmetry": 0.0, "Vzz_axis": "along c", "isotope": "55Mn", "quadrupole_coupling_size_MHz": 7.86, "highest_NQR_line_MHz": 2.36}}}, "structure": {"cell": {"a": 3.081, "c": 15.508}, "sites": [["Ta", "1a", 0, 0, 0], ["Ta", "2g", 0, 0, 0.1952], ["Ta", "2g", 0, 0, 0.3912], ["W", "1d", 0.5, 0.5, 0.5], ["Mn", "2h", 0.5, 0.5, 0.0976], ["Mn", "2h", 0.5, 0.5, 0.2927]], "relaxed_in": "r²SCAN", "starting_structure": "a calculated one from the Alexandria database"}, "ground_state": {"method": "r²SCAN", "program": "dft", "energy_above_hull_meV_per_atom": 41, "magnetic_order": "none"}, "notes_on_the_results": {"notes": ["In 10²¹ V/m², Vzz comes out as +0.01 (asymmetry 0.00) at Ta1. That isn't given as a value, since it changes much with the k-points.", "By Löwdin's projections, Mn1's d orbitals hold 5.98 electrons, and dxy + dx²−y² − (dxz + dyz)/2 − dz² is −0.02, with z along the axis of Vzz; Mn2's d orbitals hold 5.97 electrons, and dxy + dx²−y² − (dxz + dyz)/2 − dz² is −0.02, with z along the axis of Vzz. These counts move charge from anions to cations, so they compare only between sites with like neighbours, and to about 0.03 electron. A positive imbalance makes Vzz more positive, but uneven p orbitals, which aren't counted, often outweigh it.", "At Ta2, Ta3 and W, a coarser mesh of k-points may change the gradient by up to a quarter, or by 0.04 × 10²¹ V/m² where it is small."]}, "run_times": {"this_property": ["r²SCAN single point with electric field gradients, 2 runs (10 atoms): 12 s (1,350 k-points) and 16 s (2,704 k-points) on 16 vCPUs (AMD EPYC).", "r²SCAN single point (10 atoms, 576 k-points): 26 s on 4 vCPUs (AMD EPYC).", "Together these used 9.2 vCPU-minutes."]}}